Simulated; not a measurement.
{"formula": "CmTeCl", "space_group": "P4/nmm", "property": "lattice thermal conductivity", "of": {"temperature_K": 300}, "method": {"name": "the phonons' Boltzmann equation with three-phonon, four-phonon and isotope scattering but none by spins, and wave-like tunnelling between branches, on forces from r²SCAN+rVV10", "program": "The DFT code, phono3py 4.13 and FourPhonon 1.3, with our own scripts for the force constants", "known_error": "In our test of r²SCAN near 300 K on 44 crystals that are bonded in three dimensions, it lay typically 13% above single crystals' measured values and 50% above polycrystals', and one in ten was off by a factor of 2. None of those was a metal or a magnet, or held hydrogen."}, "notes": ["The crystal is taken as perfectly ordered, and any mixing of its elements on one kind of site, as in a solid solution, would usually lower the conductivity, and greatly if their masses differ widely.", "The conductivity is a mean over directions, for the perfect lattice as it is at 0 K, whether or not that survives to this temperature.", "The forces are those of the ferromagnetic state that was calculated, at 0 K. Heat that the spins carry is left out, and so is their scattering of phonons. That scattering would lower the lattice's part, above all where the spins are disordered. In our test at 300 K, MnF₂, MnO and MnTe, and NiO and Fe₂O₃ with a U, came out at 0.7 to 1.4 times their measured conductivities, but Cr₂O₃ at 3.4 times.", "The strongest bonds set the cubic forces' share, which says little of a loosely held atom.", "The carriers' medians are weighted by the heat that each mode carries, and that of the free path needn't be the product of the other two. These medians follow whichever modes still carry the heat, so more scattering can raise them.", "Branches are counted from the lowest at each wavevector.", "The phonons' mesh has 2,025 wavevectors, and a listed mode's share of the heat is that of all its equivalent wavevectors together. The modes nearest Γ also stand for the longer waves that the mesh misses, so their shares, and those of the lowest frequencies, depend on the mesh.", "Tunnelling between branches is in the conductivity, and is left out of the shares of the heat and of the medians.", "The heat capacity and the diffusivity too are the vibrations' alone.", "Cm is taken as one isotope, and the defects that radioactive decay leaves in a real crystal, which lower its conductivity, are left out.", "Wavevectors q are in the reciprocal axes of the conventional cell.", "The vibrations are calculated without spin–orbit coupling, which can shift them with such heavy atoms.", "We haven't tested the vibrations of any compound of Np, Pu, Am or Cm against measurement.", "The remaining notes are on the crystal's structure and ground state.", "Nearly all the compounds of Cm from which the hull is built are copies of like elements' compounds, so a missing competing phase is likelier than usual.", "The ground state's two gaps alone don't show whether spin–orbit coupling has inverted the bands.", "With spin–orbit coupling a gap in r²SCAN+rVV10 is usually too narrow, unless the bands are inverted, so it needn't be nearer the real one than the gap without.", "r²SCAN+rVV10 can choose the wrong magnetic order, or give one to a crystal that really has none."], "caution": "Some of these results are doubtful; see the notes after them.", "structure": {"origin_choice": 2, "cell": {"a": 4.412, "c": 8.107}, "sites": [["Cm", "2c", 0.25, 0.25, 0.2404], ["Te", "2c", 0.25, 0.25, 0.6361], ["Cl", "2a", 0.75, 0.25, 0]], "relaxed_in": "r²SCAN+rVV10", "starting_structure": "a calculated one, made by putting other elements into a structure from the Materials Project or the Crystallography Open Database, with its cell estimated from like compounds, by learned potentials and a fit to DFT's volumes"}, "values": {"conductivity_W_per_m_K": 3.4, "conductivity_by_axis_W_per_m_K": {"a": 3.9, "b": 3.9, "c": 2.5}, "isotopically_pure_conductivity_W_per_m_K": 3.4, "conductivity_in_100_nm_grains_W_per_m_K": 2.7, "conductivity_by_axis_within_one_100_nm_grain_W_per_m_K": {"a": 3.2, "b": 3.2, "c": 1.7}, "frequency_below_which_heat_is_carried_in_100_nm_grains_cm-1": {"50%": 71, "90%": 206}, "percent_of_heat_by_the_lowest_three_branches_in_100_nm_grains": 39, "lattice_thermal_diffusivity_mm2_per_s": 2.2, "isochoric_heat_capacity_MJ_per_m3_K": 1.52, "heat_carriers": {"median_free_path_nm": 10, "median_speed_km_per_s": 2.0, "median_lifetime_ps": 6.4, "percent_of_heat_capacity_that_carries_half_the_heat": 5.9}, "frequency_below_which_heat_is_carried_cm-1": {"50%": 58, "90%": 196}, "percent_of_heat_by_frequency_cm-1": {"0 to 25": 22, "25 to 50": 21, "50 to 75": 17, "75 to 100": 9, "100 to 125": 4, "125 to 150": 5, "150 to 175": 6, "175 to 200": 6, "200 to 225": 4, "225 to 250": 4, "over 250": 2}, "percent_of_heat_by_branch": {"1": 19, "2": 13, "3": 17, "4": 6, "5": 9, "6": 3, "7 to 18": 33}, "modes_that_carry_the_most_heat": [{"branch": 3, "at": "q = (0, 0, 1/9)", "equivalent_wavevectors": 2, "frequency_cm-1": 17, "speed_km_per_s": 3.8, "lifetime_ps": 150, "percent_of_heat": 2.8}, {"branch": 3, "at": "q = (1/15, 0, 0)", "equivalent_wavevectors": 4, "frequency_cm-1": 17, "speed_km_per_s": 3.4, "lifetime_ps": 76, "percent_of_heat": 2.6}, {"branch": 3, "at": "q = (1/15, 0, 1/9)", "equivalent_wavevectors": 8, "frequency_cm-1": 24, "speed_km_per_s": 3.5, "lifetime_ps": 39, "percent_of_heat": 2.4}, {"branch": 1, "at": "q = (1/15, 0, 1/9)", "equivalent_wavevectors": 8, "frequency_cm-1": 13, "speed_km_per_s": 1.9, "lifetime_ps": 88, "percent_of_heat": 1.6}, {"branch": 1, "at": "q = (1/15, 0, 0)", "equivalent_wavevectors": 4, "frequency_cm-1": 10, "speed_km_per_s": 1.9, "lifetime_ps": 120, "percent_of_heat": 1.3}, {"branch": 2, "at": "q = (1/15, 0, 1/9)", "equivalent_wavevectors": 8, "frequency_cm-1": 15, "speed_km_per_s": 2.2, "lifetime_ps": 38, "percent_of_heat": 0.9}, {"branch": 1, "at": "q = (1/15, 1/15, 0)", "equivalent_wavevectors": 4, "frequency_cm-1": 11, "speed_km_per_s": 1.5, "lifetime_ps": 150, "percent_of_heat": 0.9}, {"branch": 1, "at": "q = (2/15, 1/15, 1/9)", "equivalent_wavevectors": 16, "frequency_cm-1": 22, "speed_km_per_s": 1.9, "lifetime_ps": 30, "percent_of_heat": 0.9}], "heat_capacity_weighted_anharmonic_linewidth_percent_of_frequency": 2.2, "cubic_forces_at_classical_thermal_displacements_percent_of_harmonic": 16, "four_phonon_percent_of_heat_carrying_phonons_scattering": 7, "tunnelling_percent_of_conductivity": 4}, "ground_state": {"method": "r²SCAN+rVV10", "program": "dft", "energy_above_hull_meV_per_atom": 0, "magnetic_order": "ferromagnetic"}, "notes_on_the_results": {"notes": ["The force constants were fitted to the forces in 108 randomly displaced supercells, without the long-range forces of Born charges, which couldn't be calculated.", "The conductivity would be 8% higher without four-phonon scattering, and 2% lower in the relaxation-time approximation.", "Our own correction for the longest sound waves, which phono3py's mesh samples poorly, gives 7% of the conductivity.", "The grains' walls are taken to scatter every phonon. The conductivity in grains includes 0.13 W/(m K) of tunnelling, which was calculated again with the walls' scattering added to the modes' widths. The values by axis within one grain include tunnelling.", "Tunnelling isn't calculated again for the mean values without four-phonon scattering and with one isotope of each element, but is held at 0.12 W/(m K).", "By the fitted force constants, the lowest optical mode at Γ is 53 cm⁻¹, moving the atoms mostly perpendicular to c, with 89% of its kinetic energy on Cm and 11% on Te; and the lowest mode of the waves that double the cell, at Z, is 33 cm⁻¹, moving the atoms mostly perpendicular to c, with 59% of its kinetic energy on Cm and 41% on Te. Under 40 cm⁻¹ the fit can be off by tens of cm⁻¹, and can hide a weak instability. A mode can be low because its atoms are heavy, so these shares needn't show which atom is held most loosely.", "A separate calculation of its harmonic spectrum, by frozen waves, found no imaginary mode at its own wavevectors.", "The remaining notes are on the crystal's structure and ground state.", "The gap depends on the magnetic order: on the k-points of the final runs in r²SCAN+rVV10, an order with opposed spins at +2.0 meV per Cm has a gap about 0.4 eV wider than the given order's.", "At its size, the gap in r²SCAN+rVV10 is typically 20 to 40% too narrow, by our tests, and can be under half the real one."]}, "run_times": {"this_property": ["Drawing of randomly displaced supercells: 1 s on 4 vCPUs (AMD EPYC).", "r²SCAN+rVV10 single point, 112 runs (spin-polarised): from 45 s (24 atoms, 2×2×2 k-mesh) to 4.5 min (30 atoms, 3×3×3 k-mesh) on 16 vCPUs, summing to 3.4 h.", "PBEsol+U single point, 5 runs (6 atoms, spin-polarised): from 3 s (36 k-points, light settings) to 28 s (576 k-points) on 4 vCPUs, summing to 45 s.", "PBEsol+U search for the lowest filling of the orbitals, 2 runs (6 atoms, 18 k-points, spin-polarised, light settings): 4 to 6 s each on 4 vCPUs (Intel Xeon).", "PBEsol+U relaxation, 2 runs (6 atoms, spin-polarised): 28 s (294 k-points, 2 steps) and 39 s (128 k-points, 5 steps) on 4 vCPUs (Intel Xeon).", "PBEsol+U single point with band energies, 2 runs (6 atoms, 576 k-points, spin-polarised): 26 s (bands at 152 k-points) and 30 s (bands at 458 k-points) on 16 vCPUs.", "PBEsol+U single point with band energies (6 atoms, 576 k-points, bands at 14 k-points, spin-polarised): 27 s on 4 vCPUs (Intel Xeon).", "phono3py and FourPhonon, phonon Boltzmann transport with three-phonon scattering and randomly sampled four-phonon processes, after a fit of force constants to given forces (6 atoms, 2,025 three-phonon q-points): 3.6 min on 16 vCPUs (AMD EPYC).", "Together these used 55 vCPU-hours."]}}